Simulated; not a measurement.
{"formula": "Ca2CdN2", "space_group": "I4/mmm", "property": "relaxed structure and formation energy", "method": {"name": "r²SCAN", "program": "dft", "known_error": "On compounds other than oxides and halides in our tests, it missed measured formation enthalpies by 0.06 eV per atom and volumes by 1.6% on average. Its competing phases and elements may have used any of our builds. Put on one zero, their energies agreed within 0.13 meV per atom in nine of ten, but about one magnetic run in fifty ended in another state."}, "notes": ["A learned potential took the relaxation's first steps, and DFT finished it. No distortion of lower symmetry was looked for, except any that an order of spins or orbitals brings, so the crystal may be unstable against one.", "The hull is built from a list of measured and predicted phases of these elements, in the same method. Most of those were relaxed by a learned potential and then loosely by DFT, which in a few left the potential's cell as it was.", "The formation energy is relative to fcc Ca, hcp Cd and N₂ molecules.", "The relaxed crystal is itself among the listed phases, one from the Materials Project."], "caution": "Some of these results are doubtful; see the notes after them.", "structure": {"cell": {"a": 3.571, "c": 13.432}, "sites": [["Ca", "4e", 0, 0, 0.3305], ["Cd", "2a", 0, 0, 0], ["N", "4e", 0, 0, 0.1528]], "relaxed_in": "r²SCAN", "before_relaxation": {"source": "a calculated one from the Materials Project", "space_group": "I4/mmm", "cell": {"a": 3.603, "c": 13.565}, "sites": [["Ca", "4e", 0, 0, 0.3303], ["Cd", "2a", 0, 0, 0], ["N", "4e", 0, 0, 0.1536]]}}, "values": {"formation_energy_eV_per_atom": -0.684, "energy_above_hull_meV_per_atom": 4, "cohesive_energy_eV_per_atom": 3.65, "band_gap_eV": 0.32, "gap_is_direct": false, "least_direct_gap_eV": 1.08, "density_g_per_cm3": 4.28, "volume_Å3_per_atom": 17.13, "magnetic_order": "none", "dimensions_of_bonding": 3, "is_polar": false, "nearest_neighbours_Å": {"Cd–N": 2.05, "Ca–N": 2.39}, "neighbours": {"Ca": "5 N (1 at 2.39 and 4 at 2.53 Å) [CaN₅ square pyramid]", "Cd": "2 N at 2.05 Å (180° apart)", "N": "1 Cd at 2.05 Å and 5 Ca (1 at 2.39 and 4 at 2.53 Å)"}, "shortest_distances_of_other_pairs_Å": {"Ca–Ca": 3.32, "Ca–Cd": 3.4, "Cd–Cd": 3.57}, "lowest_mixture_of_other_formulas": [{"formula": "CaN", "space_group": "C2/m", "share_of_atoms": 0.727, "formation_energy_eV_per_atom": -0.856, "structure_is_by_analogy": true}, {"formula": "CaCd11", "space_group": "Pm-3m", "share_of_atoms": 0.218, "formation_energy_eV_per_atom": -0.139, "structure_is_by_analogy": true}, {"formula": "CaN2", "space_group": "I4/mmm", "share_of_atoms": 0.054, "formation_energy_eV_per_atom": -0.648, "structure_is_from": "the Materials Project"}], "energy_above_that_mixture_meV_per_atom": 4}, "notes_on_the_results": {"notes": ["With a gap as narrow as this crystal's, r²SCAN can put the wrong valley lowest, as it does in Ge.", "Through its 5 N, Ca shares edges with 8 Ca, and corners with 4 Ca (Ca–N–Ca 170°). That count leaves out Cd.", "Learned potentials relaxed some other structures of this formula and put them higher, and DFT didn't calculate them. The nearest is in space group P2_1/c, and is estimated to lie about 95 meV per atom higher.", "No moments survive from a start with parallel spins.", "The band gap is indirect, from the zone-boundary point k = (0, 0, 1) to the zone-boundary point k = (0.5, 0, 0.5). The least direct gap lies at Γ. Here k is in the reciprocal axes of the conventional cell.", "In r²SCAN, a gap as narrow as this crystal's is often half the real one, or less."]}, "run_times": {"relaxation_and_ground_state": ["r²SCAN single point, 2 runs (5 atoms): 4 s (100 k-points, spin-polarised) and 4 s (512 k-points) on 4 vCPUs (AMD EPYC 9R45).", "r²SCAN relaxation (5 atoms, 243 k-points, 6 steps): 7 s on 4 vCPUs (Intel Xeon 6975P-C).", "r²SCAN single point with band energies, 2 runs (5 atoms, 243 k-points): 3 s (bands at 22 k-points) and 5 s (bands at 157 k-points) on 4 vCPUs (AMD EPYC 9R45).", "Together these used 92 vCPU-seconds."]}}